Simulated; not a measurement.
{"formula": "K3Tl2US6", "space_group": "P-1", "property": "effective masses", "method": {"name": "r²SCAN+rVV10 without spin–orbit coupling or phonons, as the bare bands' conductivity masses, averaged over each edge's carriers at 300 K", "program": "The DFT code and BoltzTraP2 26.3.1"}, "notes": ["A carrier's mass is the harmonic mean over directions.", "The distance to the next band is the least at one k-point, among the states within 0.1 eV of the edge.", "The moments are held in their order, which a real crystal may have lost at 300 K. Another order, even of nearly the same energy, can halve or double a heavy mass.", "Values are capped at 50 mₑ. A heavier mass is only rough, and the interpolation's noise can make it far too light.", "In reality an actinide's 5f bands are much changed by spin–orbit coupling and by correlation, which are left out, so the figures for any edge that is made of them are only a rough guide.", "The remaining notes are on the crystal's structure and ground state.", "A partly filled 5f shell has several states in r²SCAN, and a calculation can end in one that is up to 0.1 eV per atom above the lowest, with another gap and another ranking of the magnetic orders. An order of the 5f electrons can distort a crystal far more here than it really does: in our tests it strained a cubic one by 3.5%.", "The ground state's moments on uranium are the spins alone, without the orbital moments that spin–orbit coupling brings. The real moments on uranium, and their order, may be quite different, or they may vanish.", "r²SCAN puts the filled 5f levels of uranium too high and the empty ones too low, so the real gap may be much wider than r²SCAN's.", "r²SCAN+rVV10 can choose the wrong magnetic order, or give one to a crystal that really has none."], "caution": "Some of these results are doubtful; see the notes after them.", "values": {"electron_mass_mₑ": 5.6, "electron_masses_by_direction_mₑ": {"along a": 1.9, "at 4° from the normal to the ab plane": "over 50", "at 9° from b": "over 50"}, "electron_density_of_states_mass_mₑ": 7.4, "effective_density_of_conduction_states_at_300_K_per_cm3": 5e+20, "distance_to_the_next_conduction_band_of_its_spin_eV": 0.02, "hole_mass_mₑ": 27, "hole_masses_by_direction_mₑ": {"at 3° from a": 11, "at 6° from c": "over 50", "at 6° from the normal to the ac plane": "over 50"}, "hole_density_of_states_mass_mₑ": 9.9, "effective_density_of_valence_states_at_300_K_per_cm3": 7.8e+20, "distance_to_the_next_valence_band_of_its_spin_eV": 0.05}, "structure": {"cell": {"a": 7.243, "b": 7.46, "c": 12.74, "alpha": 73.49, "beta": 89.88, "gamma": 81.18}, "sites": [["K", "1a", 0, 0, 0], ["K", "1f", 0.5, 0, 0.5], ["K", "2i", 0.0119, 0.9926, 0.6546], ["K", "2i", 0.4706, 0.9873, 0.8355], ["Tl", "2i", 0.2438, 0.4969, 0.9219], ["Tl", "2i", 0.2519, 0.4928, 0.5858], ["U", "2i", 0.255, 0.5106, 0.2583], ["S", "2i", 0.0773, 0.2853, 0.7739], ["S", "2i", 0.1341, 0.3014, 0.4432], ["S", "2i", 0.1572, 0.2896, 0.1588], ["S", "2i", 0.3601, 0.7192, 0.0804], ["S", "2i", 0.3719, 0.7166, 0.3729], ["S", "2i", 0.411, 0.6964, 0.7036]], "relaxed_in": "r²SCAN+rVV10", "starting_structure": "a calculated one from the Alexandria database"}, "ground_state": {"method": "r²SCAN+rVV10", "program": "dft", "energy_above_hull_meV_per_atom": 50, "magnetic_order": "antiferromagnetic", "kind_of_order_is_decided_in_this_method": false}, "notes_on_the_results": {"notes": ["Electrons: 1.91 mₑ along a, 78 at 4° from the normal to the ab plane and 610 at 9° from b, with a harmonic mean of 5.57. Their density-of-states mass, with all bands and valleys, is 7.38 mₑ. At the edge's own wavevector, the next band of its spin lies 0.09 eV higher. Among the states within 0.1 eV of the edge, that vertical distance falls to about 0.02 eV.", "Holes: 11.0 mₑ at 3° from a, 53 at 6° from c and 470 at 6° from the normal to the ac plane, with a harmonic mean of 26.8. Their density-of-states mass, with all bands and valleys, is 9.88 mₑ. At the edge's own wavevector, the next band of its spin lies 0.06 eV lower. Among the states within 0.1 eV of the edge, that vertical distance falls to about 0.05 eV.", "The gap of these bands, 0.36 eV, is well under HSE06's, 0.71, so their edges may be other states than the real ones, or have other shapes.", "The magnetic cell is twice as large as the crystal's primitive cell. That folds the bands, so the next band can be the same one, brought from another wavevector.", "The remaining notes are on the crystal's structure and ground state.", "The crystal's relaxation began in space group C2/m with 12 atoms in the primitive cell, and didn't keep that symmetry.", "Against the structure on which the magnetic orders were first compared, the lowest one's relaxation shifts atoms by up to 0.26 Å.", "The ground state's band edges weren't searched for again with spin–orbit coupling, so its gap with that may be too wide."], "on_the_method": {"known_error": "We have no test on magnets or on bands as narrow as its electrons' and holes', whose masses depend strongly on the functional, and whose real carriers often hop as small polarons."}}, "run_times": {"this_property": ["r²SCAN+rVV10 single point with band energies, 8 runs (48 atoms, 96 k-points, spin-polarised): from 3.9 min (bands at 28 k-points) to 11 min (bands at 160 k-points) on 16 vCPUs, summing to 51 min.", "BoltzTraP2, band interpolation and Boltzmann transport (48 atoms, 22 bands, 224 irreducible k-points): 4 s on 4 vCPUs (Intel Xeon).", "Together these used 14 vCPU-hours."]}}